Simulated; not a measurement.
{"formula": "Li2Lu3Ge3", "space_group": "Cmcm", "property": "magnetic ground state among collinear orders", "method": {"name": "r²SCAN", "program": "dft", "known_error": "On metals with no moment on V to Ni or in an f shell in our tests, it told rightly whether a magnet has a net moment or is an antiferromagnet in 4 of 7, gave moments to 7 of 18 that have no magnetic order, and made weak magnets' moments several times too large. Its competing phases and elements may have used any of our builds. Put on one zero, their energies agreed within 0.13 meV per atom in nine of ten, but about one magnetic run in fifty ended in another state."}, "notes": ["The moments are spins alone, and a site's is that within a sphere whose radius is about 0.4 of its atom's shortest bond.", "A label such as Lu1 counts that element's sites, in the structure's order.", "The polarisation is averaged over about 0.1 eV.", "r²SCAN can give a metal moments that are too large, or that the real one lacks, and can choose the wrong order."], "caution": "Some of these results are doubtful; see the notes after them.", "structure": {"cell": {"a": 4.115, "b": 11.046, "c": 13.795}, "sites": [["Li", "8f", 0, 0.2211, 0.0792], ["Lu", "4c", 0, 0.6389, 0.25], ["Lu", "8f", 0, 0.0712, 0.6173], ["Ge", "4c", 0, 0.3322, 0.25], ["Ge", "8f", 0, 0.4004, 0.5451]], "relaxed_in": "r²SCAN", "starting_structure": "a calculated one from the Materials Project"}, "values": {"magnetic_order": "ferromagnetic", "kind_of_order_is_decided_in_this_method": false, "net_moment_μB_per_formula_unit": 0.9, "magnetisation_T": 0.067, "site_moments_μB": {"Lu1": 0.13, "Lu2": 0.08}, "spin_polarisation_at_fermi_level_percent": 9, "list_of_orders": [{"order": "parallel spins", "energy_meV_per_magnetic_atom": 0}, {"order": "no moments", "energy_meV_per_magnetic_atom": 29}]}, "ground_state": {"method": "r²SCAN", "program": "dft", "energy_above_hull_meV_per_atom": 90}, "notes_on_the_results": {"notes": ["By their coarse meshes of k-points, the list's energies can be several meV off.", "The magnetic order is undecided, since a rougher run with opposed spins, which are slight within the atomic spheres, ended near or below parallel spins and wasn't followed up. The values are for the lowest of the other states.", "No state is clearly lower than this one, of those found from seven collinear starts. The list's distances and energies, per Lu, are from rougher runs with fewer k-points, on the structure relaxed from parallel spins. With the two compared states relaxed and with the full k-points, the best other state lies 25 meV per Lu higher. One rougher run, whose opposed spins are slight within the atomic spheres, ended 0.9 meV per Lu below parallel spins, and isn't counted among the other states. So parallel spins may lead by less or not at all."]}}